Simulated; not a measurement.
{"material": "amorphous Ge₄₄Sb₂₅Se₃₁", "family": "infrared chalcogenide glasses", "design": {"base": "Ge", "second": "Se", "second_percent": 31, "third": "Sb", "third_percent": 25, "fourth": null, "fourth_percent": 0}, "nominal_atomic_percent": {"Ge": 44.0, "Sb": 25.0, "Se": 31.0}, "method": "One cell of this glass, which learned potentials quenched from the melt and DFT then relaxed. One cell's values scatter about the glass's. The melts were cooled under a load, which was chosen to bring six trial glasses near their measured densities. So fast a quench leaves more disorder than a real glass has, and the composition may really crystallise or unmix. VASP then calculated the cells in r²SCAN+rVV10 at one k-point, without spin. A cell counts as relaxed if no force is over 0.15 eV/Å. A learned potential proposes how the ions follow a strain or a field, and directions in which it slides are pinned. That can leave one cell's modulus a fifth too high. The moduli are Voigt's averages, an upper bound. Neighbours are counted within 0.4 Å of the sum of their covalent radii but not across four-membered rings, and their means are over the atoms. The mean bond length averages each kind of bond's median. The formation energy is from the elements' crystals and molecules, whose runs had their own cutoff and k-meshes, with no correction. The electrons' responses are plain r²SCAN's. The spectrum is of independent electrons on a finer mesh, with the empty bands raised by HSE06's shift. Tauc's line is fitted where α is 100,000 to 400,000 per cm. The index is at 1550 nm, from that spectrum alone. The index leaves out the defects' absorption, below the Tauc gap or under 0.25 eV in r²SCAN. A nearly gapless cell's index can be a fifth from the others'.", "check_against_measurements": {"summary": "Against measurements on chalcogenide films and glasses, this method's mean error, and its root-mean-square error in a change, were: density 3% low and 4% (32 cases, and 1 with no value); Young's modulus 14% low and 20% (32 cases); index 7% high and 11% (18 cases); dielectric constant κ 4% high and 24% (8 cases, and 2 with no value); Tauc gap 22% low and 29% (27 cases). Over amorphous materials of all sorts, they were 1% high and 2% for 50 bond lengths, and 1% high and 13% for 53 coordination numbers. Between like materials the Tauc gap did no better than predicting no change. There were too few cases to judge dielectric constant κ. No formation energy or thermal conductivity was compared.", "properties": {"density": {"bar": "met", "least_change_taken_as_resolved": "10%"}, "Young's modulus": {"bar": "missed, with an error in a change of 20%, against a bar of 13% and 44% for predicting no change", "least_change_taken_as_resolved": "22%"}, "refractive index": {"bar": "missed, with an error in a change of 11%, against a bar of 3.5% and 22% for predicting no change", "least_change_taken_as_resolved": "13%"}, "mean bond length": {"bar": "missed, with an error in a change of 2.7% among films, against a bar of 2% and 22% for predicting no change", "least_change_taken_as_resolved": "4%"}, "mean coordination number": {"bar": "missed, with an error in a change of 13% (15% among films), against a bar of 10% and 69% for predicting no change", "least_change_taken_as_resolved": "17%"}}, "failed": {"Tauc gap, between like materials": "an error in a change of 29%, against a bar of 9% and 24% for predicting no change"}}, "atoms_in_the_cell": {"Ge": 43, "Sb": 24, "Se": 30}, "density_g_per_cm3": 5.086, "youngs_modulus_gpa": 38.343, "mean_coordination": 3.175, "mean_bond_length_angstrom": 2.558, "formation_energy_ev_per_atom": -0.013, "static_dielectric_constant": 23.014, "refractive_index": 4.417, "tauc_gap_ev": 0.475, "bulk_modulus_gpa": 26.816, "shear_modulus_gpa": 15.195, "electronic_dielectric_constant": 16.989, "hse06_gap_between_levels_at_gamma_ev": 0.653, "failures": [], "structure_from_the_learned_potential": {"cubic_cell_side_angstrom": 13.966, "positions_angstrom": {"Ge": [[6.641, 7.562, 13.926], [0.802, 2.158, 0.481], [10.918, 0.142, 0.133], [2.751, 5.586, 13.319], [2.859, 7.653, 6.75], [13.41, 0.231, 13.549], [0.84, 12.145, 13.326], [8.236, 5.775, 9.384], [3.518, 9.796, 3.761], [7.142, 6.019, 1.923], [6.302, 10.081, 13.904], [11.03, 13.296, 3.651], [4.035, 10.344, 13.004], [1.808, 8.779, 10.868], [9.366, 0.977, 12.321], [7.775, 3.737, 10.767], [8.071, 10.016, 9.531], [10.399, 7.047, 3.06], [1.272, 7.854, 8.633], [12.416, 0.543, 6.49], [11.849, 13.55, 9.985], [6.622, 0.482, 6.569], [3.318, 5.422, 1.763], [13.417, 1.048, 11.227], [13.158, 8.247, 5.68], [9.44, 13.945, 10.069], [2.833, 2.575, 3.999], [7.837, 11.903, 13.107], [4.398, 10.715, 5.886], [12.699, 9.738, 2.207], [2.185, 11.666, 2.944], [1.661, 3.518, 12.562], [1.226, 2.078, 7.741], [9.669, 12.046, 0.752], [2.142, 4.351, 8.095], [2.425, 8.99, 0.371], [8.135, 5.666, 5.523], [7.174, 1.894, 4.587], [0.64, 11.97, 4.859], [9.018, 11.706, 10.966], [0.844, 10.591, 1.251], [1.522, 0.904, 9.888], [8.469, 7.87, 10.645]], "Sb": [[6.781, 0.398, 12.946], [7.905, 0.934, 2.172], [5.564, 3.837, 1.62], [13.276, 3.74, 11.317], [5.901, 0.169, 10.148], [0.543, 11.148, 10.813], [5.881, 11.405, 8.946], [5.081, 6.315, 12.014], [2.591, 0.65, 5.897], [2.744, 12.551, 9.623], [12.276, 10.685, 4.653], [3.464, 2.166, 11.177], [8.573, 12.276, 3.138], [3.4, 12.954, 13.092], [4.268, 13.07, 1.93], [11.859, 4.291, 13.721], [7.924, 1.687, 8.721], [10.925, 7.992, 9.559], [10.767, 9.687, 0.405], [1.412, 4.822, 3.559], [6.841, 11.802, 6.248], [4.225, 7.9, 1.988], [2.027, 11.217, 7.096], [0.864, 7.387, 12.931]], "Se": [[10.51, 5.545, 8.704], [1.662, 8.354, 4.793], [8.902, 3.432, 5.19], [5.801, 10.818, 2.174], [13.527, 9.312, 7.908], [4.166, 9.174, 10.913], [10.208, 0.298, 5.742], [11.41, 11.524, 11.323], [3.292, 5.349, 6.245], [4.987, 8.656, 6.998], [6.794, 5.742, 7.5], [0.256, 5.721, 8.648], [12.906, 12.729, 7.973], [3.869, 4.305, 9.71], [5.218, 3.404, 4.244], [10.327, 6.683, 5.422], [9.41, 5.234, 1.882], [6.679, 6.939, 4.089], [10.484, 1.618, 2.012], [6.173, 3.95, 12.57], [13.497, 3.564, 1.92], [2.776, 1.562, 1.791], [12.92, 2.679, 7.32], [12.704, 7.293, 2.433], [9.622, 9.459, 7.813], [9.884, 3.284, 11.926], [8.806, 7.206, 12.864], [9.23, 9.014, 2.426], [13.885, 0.316, 4.57], [4.61, 1.519, 7.328]]}}, "structure_relaxed_by_dft": {"cubic_cell_side_angstrom": 14.006, "positions_angstrom": {"Ge": [[6.639, 7.577, 13.985], [0.756, 2.206, 0.513], [10.939, 0.116, 0.092], [2.715, 5.614, 13.315], [2.859, 7.694, 6.767], [13.424, 0.261, 13.575], [0.845, 12.242, 13.402], [8.225, 5.626, 9.411], [3.563, 9.828, 3.766], [7.144, 6.017, 1.908], [6.293, 10.09, 0.005], [11.091, 13.345, 3.624], [4.037, 10.372, 13.1], [1.838, 8.86, 10.886], [9.376, 1.015, 12.356], [7.644, 3.594, 10.84], [8.194, 9.982, 9.447], [10.436, 7.022, 2.986], [1.265, 7.979, 8.634], [12.449, 0.551, 6.549], [11.856, 13.581, 10.036], [6.641, 0.522, 6.57], [3.241, 5.461, 1.738], [13.46, 1.038, 11.238], [13.194, 8.277, 5.714], [9.43, 13.965, 10.113], [2.83, 2.611, 4.034], [7.841, 11.861, 13.114], [4.462, 10.74, 5.882], [12.716, 9.806, 2.252], [2.18, 11.707, 2.998], [1.65, 3.493, 12.582], [1.233, 2.14, 7.86], [9.656, 12.069, 0.731], [2.117, 4.413, 8.28], [2.382, 9.028, 0.377], [8.187, 5.674, 5.499], [7.174, 1.923, 4.564], [0.641, 11.988, 4.922], [9.065, 11.673, 10.965], [0.832, 10.661, 1.277], [1.566, 0.857, 9.949], [8.442, 7.809, 10.567]], "Sb": [[6.783, 0.325, 12.954], [7.93, 0.955, 2.149], [5.497, 3.876, 1.609], [13.325, 3.717, 11.238], [5.964, 0.085, 10.113], [0.616, 11.223, 10.871], [5.986, 11.347, 8.885], [5.063, 6.374, 12.088], [2.643, 0.758, 6.0], [2.816, 12.573, 9.541], [12.282, 10.717, 4.719], [3.516, 2.1, 11.3], [8.604, 12.355, 3.168], [3.435, 12.996, 13.242], [4.278, 13.127, 2.04], [11.8, 4.343, 13.544], [7.972, 1.638, 8.684], [10.985, 7.881, 9.683], [10.815, 9.709, 0.416], [1.353, 4.81, 3.542], [6.884, 11.879, 6.167], [4.176, 7.926, 1.997], [2.075, 11.172, 7.105], [0.844, 7.454, 12.931]], "Se": [[10.539, 5.481, 8.742], [1.662, 8.361, 4.773], [8.945, 3.474, 5.024], [5.805, 10.881, 2.236], [13.459, 9.343, 7.935], [4.204, 9.3, 10.965], [10.262, 0.261, 5.761], [11.468, 11.586, 11.398], [3.256, 5.346, 6.412], [5.032, 8.642, 6.955], [6.83, 5.672, 7.454], [0.27, 5.843, 8.853], [12.95, 12.775, 8.034], [3.909, 4.262, 9.846], [5.226, 3.456, 4.278], [10.427, 6.601, 5.348], [9.421, 5.247, 1.732], [6.731, 6.962, 4.079], [10.528, 1.612, 2.005], [6.124, 4.068, 12.78], [13.541, 3.705, 1.903], [2.754, 1.576, 1.819], [12.953, 2.694, 7.399], [12.758, 7.341, 2.408], [9.86, 9.375, 7.827], [9.909, 3.312, 11.851], [8.776, 7.326, 12.847], [9.255, 9.012, 2.414], [13.987, 0.321, 4.676], [4.672, 1.706, 7.357]]}}, "run_times": ["melt and quench on a learned NEP in LAMMPS, and an anneal on PET-MAD-S 1.6, 6 runs (97 to 103 atoms): 957 to 1,499 s each on 4 vCPUs (AMD EPYC).", "r²SCAN+rVV10 relaxation in VASP, 6 runs (97 to 103 atoms): 545 to 1,735 s each on 16 vCPUs (AMD EPYC).", "r²SCAN response to a field in VASP, with no result: 9,550 s on 16 vCPUs (AMD EPYC).", "r²SCAN+rVV10 elastic constants in VASP, 6 runs (97 to 103 atoms): 728 to 1,429 s each on 16 vCPUs (AMD EPYC).", "HSE06 levels in VASP, 4 runs (97 to 103 atoms): 127 to 262 s each on 16 vCPUs (AMD EPYC).", "r²SCAN optical spectrum in VASP, 4 runs (97 to 103 atoms): 606 to 827 s each on 16 vCPUs (AMD EPYC).", "r²SCAN response to a field in VASP, 3 runs (97 to 103 atoms): 1,941 to 5,435 s each on 16 vCPUs (AMD EPYC).", "r²SCAN+rVV10 force constants in VASP, 2 runs (97 to 103 atoms): 530 to 867 s each on 16 vCPUs (AMD EPYC)."]}